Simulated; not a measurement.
{"formula": "ThRu2", "space_group": "Fd-3m", "property": "electric field gradients and quadrupole couplings", "method": {"name": "r²SCAN", "program": "dft", "known_error": "In our tests on 74 crystals, none a known magnet or with a U, 83 quadrupole couplings lay typically 10% from the measured ones, but small ones can be far off, and in four salts with nearly degenerate d orbitals Fe's Mössbauer splittings were mostly 1.6 to 3 times too large."}, "notes": ["The gradients are for atoms at rest. Vzz is the tensor's principal value of largest size. A coupling is the size of eQVzz/h, for the isotope's tabulated quadrupole moment Q (Stone, IAEA, INDC(NDS)-0833, 2021).", "Spin–orbit coupling is left out, which can move the gradients at and beside Th. In our tests it moved some heavy elements' by next to nothing, and Bi's in Bi₂Se₃ by over half.", "We haven't compared a gradient at Th with measurement, so the known error doesn't cover it.", "The remaining notes are on the crystal's structure and ground state.", "The magnetic orders were compared without spin–orbit coupling, which is strong on Ru, and can change which is lowest."], "caution": "Some of these results are doubtful; see the notes after them.", "structure": {"origin_choice": 2, "cell": {"a": 7.638}, "sites": [["Th", "8a", 0.125, 0.125, 0.125], ["Ru", "16d", 0.5, 0.5, 0.5]], "relaxed_in": "r²SCAN", "starting_structure": "a measured one from the Crystallography Open Database"}, "values": {"sites": {"Th": {"Vzz_1e21_V_per_m2": -1.57, "asymmetry": 0.0, "isotope": "229Th", "quadrupole_coupling_size_MHz": 118, "highest_NQR_line_MHz": 35.5}, "Ru": {"Vzz_1e21_V_per_m2": -7.22, "asymmetry": 0.0, "Vzz_axis": "along ⟨111⟩", "isotope": "101Ru", "quadrupole_coupling_size_MHz": 80.3, "highest_NQR_line_MHz": 24.1}}}, "ground_state": {"method": "r²SCAN", "program": "dft", "energy_above_hull_meV_per_atom": 59, "magnetic_order": "ferrimagnetic", "kind_of_order_is_decided_in_this_method": false}, "notes_on_the_results": {"notes": ["Among the atoms of Ru, Vzz lies along 7 different directions.", "By Löwdin's projections, Ru's d orbitals hold 7.26 electrons, and dxy + dx²−y² − (dxz + dyz)/2 − dz² is +0.20, with z along the axis of Vzz. These counts move charge from anions to cations, so they compare only between sites with like neighbours, and to about 0.03 electron. A positive imbalance makes Vzz more positive, but uneven p orbitals, which aren't counted, often outweigh it.", "At Th, a coarser mesh of k-points may change the gradient by up to a quarter, or by 0.04 × 10²¹ V/m² where it is small.", "The gradients are those of the magnetic state, whose order, uneven filling of the orbitals or slight distortion can give a site a gradient or an asymmetry that the structure's symmetry forbids. Where it makes a site's atoms differ, the largest is given. Vzz runs from −7.22 to −6.82 at Ru and from −1.57 to −1.46 at Th. An NQR line leaves out the hyperfine field of that order, which would split it.", "The remaining notes are on the crystal's structure and ground state.", "The magnetic order is undecided, since the lowest states are too close to rank with confidence. DFT often gives a metal weak moments that the real one lacks, so this one's may not be real.", "In its magnetic order, a distortion strains the crystal by up to 0.8%, which is averaged out in the structure that is given."]}, "run_times": {"this_property": ["r²SCAN single point with electric field gradients, 2 runs (12 atoms, spin-polarised): 33 s (500 k-points) and 96 s (864 k-points) on 16 vCPUs (AMD EPYC).", "r²SCAN single point (12 atoms, 512 k-points, spin-polarised): 56 s on 16 vCPUs (AMD EPYC).", "Together these used 49 vCPU-minutes."]}}